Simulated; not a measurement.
{"formula": "V13Mn2", "space_group": "P-1", "property": "magnetic ground state among collinear orders", "method": {"name": "r²SCAN", "program": "dft", "known_error": "On metals of V to Ni other than oxides and halides in our tests, it told rightly whether a magnet has a net moment or is an antiferromagnet in 82 of 96, made strong magnets' net moments 14% too large on average, and gave moments to 13 of 22 that have no magnetic order. Its competing phases and elements may have used any of our builds. Put on one zero, their energies agreed within 0.13 meV per atom in nine of ten, but about one magnetic run in fifty ended in another state."}, "notes": ["The moments are spins alone, and a site's is that within a sphere whose radius is about 0.4 of its atom's shortest bond.", "A label such as V1 counts that element's sites, in the structure's order.", "Moments that are too large can reverse the polarisation's sign, as they do in iron.", "In our tests r²SCAN made most magnetic metals' net moments too large, a few by over half. A weak moment can be several times too large, and even a large one may not be real."], "caution": "Some of these results are doubtful; see the notes after them.", "structure": {"cell": {"a": 4.898, "b": 6.613, "c": 6.608, "alpha": 66.26, "beta": 81.69, "gamma": 81.45}, "sites": [["V", "1a", 0, 0, 0], ["V", "2i", 0.0646, 0.7275, 0.4033], ["V", "2i", 0.1954, 0.207, 0.1946], ["V", "2i", 0.2675, 0.9377, 0.5982], ["V", "2i", 0.3215, 0.6637, -0.0001], ["V", "2i", 0.4146, 0.4027, 0.3923], ["V", "2i", 0.4617, 0.1397, 0.8002], ["Mn", "2i", 0.1335, 0.4673, 0.799]], "relaxed_in": "r²SCAN", "starting_structure": "a calculated one from the Alexandria database"}, "values": {"magnetic_order": "ferrimagnetic", "kind_of_order_is_decided_in_this_method": true, "net_moment_μB_per_formula_unit": 2.79, "magnetisation_T": 0.17, "site_moments_μB": {"V1": 0.09, "V2": 0.37, "V3": 0.44, "V4": -0.17, "V5": 0.38, "V6": 0.58, "V7": 0.19, "Mn": -0.86}, "spin_polarisation_at_fermi_level_percent": -10, "list_of_orders": [{"order": "the ground state's order (spins opposed in all of the Mn–V6 pairs at 2.48 Å, none of the V4–V4 pairs at 2.53 Å and none of the V6–V6 pairs at 4.29 Å)", "energy_meV_per_magnetic_atom": 0}, {"order": "spins opposed in all of the V4–V4 pairs at 2.53 Å (0.3 μB on only 2/3 of the V and 0.1 μB on Mn)", "energy_meV_per_magnetic_atom": 4.9}, {"order": "spins opposed in all of the V6–V6 pairs at 4.29 Å (0.2 μB on only 1/6 of the V and 0.1 μB on Mn)", "energy_meV_per_magnetic_atom": 5.3}]}, "ground_state": {"method": "r²SCAN", "program": "dft", "energy_above_hull_meV_per_atom": 14}, "notes_on_the_results": {"notes": ["By their coarse meshes of k-points, the list's energies can be several meV off.", "The polarisation is averaged over about 0.1 eV, and is negative since it favours the minority spin.", "Spins are opposed in all of the Mn–V6 pairs at 2.47 Å and in all of the Mn–V3 pairs at 2.50 Å. DFT often gives a metal weak moments that the real one lacks, so this one's may not be real.", "This is the lowest state found from 22 collinear starts. The list's distances and energies, per magnetic atom, are from rougher runs with fewer k-points, on the structure relaxed from parallel spins. Some spins of a parallel start turned over by themselves, so there is no relaxed parallel state to compare with. The list leaves out the state without moments, which lies at +5.8. The atoms that count as magnetic here are 31% of the V and all of the Mn."]}}